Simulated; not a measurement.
{"formula": "ScCu2Si3", "space_group": "C2/m", "property": "relaxed structure and formation energy", "method": {"name": "r²SCAN", "program": "dft", "known_error": "On alloys and other crystals with few anions or none in our tests, it missed measured formation enthalpies by 0.05 eV per atom and volumes by 1.5% on average. Its competing phases and elements may have used any of our builds. Put on one zero, their energies agreed within 0.13 meV per atom in nine of ten, but about one magnetic run in fifty ended in another state."}, "notes": ["A learned potential took the relaxation's first steps, and DFT finished it. No distortion of lower symmetry was looked for, except any that an order of spins or orbitals brings, so the crystal may be unstable against one.", "The hull is built from a list of measured and predicted phases of these elements, in the same method. Most of those were relaxed by a learned potential and then loosely by DFT, which in a few left the potential's cell as it was.", "In our tests the cohesive energies of 22 transition metals missed by 0.4 eV per atom on average, and a compound carries its elements' errors in proportion.", "The states at the Fermi level are averaged over about 0.1 eV.", "A label such as Cu1 counts that element's sites, in the structure's order.", "The formation energy is relative to hcp Sc (ferromagnetic in r²SCAN, unlike the real metal; the moments lower that metal by about 40 meV per Sc atom), fcc Cu and diamond Si.", "Our list of phases has no other structure of this formula, so none was compared."], "structure": {"cell": {"a": 5.453, "b": 5.483, "c": 12.242, "beta": 102.82}, "sites": [["Sc", "4i", 0.151, 0, 0.7969], ["Cu", "4g", 0, 0.2496, 0], ["Cu", "4i", 0.4185, 0, 0.3007], ["Si", "4i", 0.3058, 0, 0.1124], ["Si", "8j", 0.1838, 0.2245, 0.403]], "relaxed_in": "r²SCAN", "before_relaxation": {"source": "a calculated one from the Alexandria database", "space_group": "C2/m", "cell": {"a": 5.479, "b": 5.508, "c": 12.354, "beta": 102.71}, "sites": [["Sc", "4i", 0.1505, 0, 0.7966], ["Cu", "4g", 0, 0.2499, 0], ["Cu", "4i", 0.4167, 0, 0.3001], ["Si", "4i", 0.3054, 0, 0.1128], ["Si", "8j", 0.1826, 0.2253, 0.4034]]}}, "values": {"formation_energy_eV_per_atom": -0.35, "energy_above_hull_meV_per_atom": 89, "cohesive_energy_eV_per_atom": 4.65, "band_gap_eV": 0.0, "states_at_fermi_level_per_eV_per_atom": 0.22, "unenhanced_sommerfeld_coefficient_mJ_per_K2_per_mol_of_atoms": 0.52, "density_g_per_cm3": 4.77, "volume_Å3_per_atom": 14.87, "magnetic_order": "none", "dimensions_of_bonding": 3, "is_polar": false, "nearest_neighbours_Å": {"Cu–Si": 2.25, "Sc–Cu": 2.86}, "neighbours": {"Sc": "8 Cu at 2.86 to 3.11 Å and 8 Si at 2.92 to 3.17 Å", "Cu1": "4 Si (2 at 2.35 and 2 at 2.36 Å), 4 Cu (2 at 2.73, 1 at 2.74 and 1 at 2.75 Å) and 4 Sc (2 at 3.10 and 2 at 3.11 Å) [distorted cuboctahedron]", "Cu2": "5 Si (1 at 2.25, 2 at 2.27 and 2 at 2.33 Å) and 4 Sc (1 at 2.86, 2 at 2.98 and 1 at 3.07 Å)", "Si1": "5 Cu (1 at 2.25, 2 at 2.35 and 2 at 2.36 Å) and 4 Sc (1 at 2.92, 1 at 2.94 and 2 at 2.95 Å)", "Si2": "2 Cu at 2.27 and 2.33 Å, 4 Si (1 at 2.34, 1 at 2.46 and 2 at 2.74 Å) and 2 Sc at 2.97 and 3.17 Å [1 more Si at 3.02 Å]"}, "shortest_distances_of_other_pairs_Å": {"Sc–Sc": 3.87}, "lowest_mixture_of_other_formulas": [{"formula": "ScCu2Si2", "space_group": "I4/mmm", "share_of_atoms": 0.833, "formation_energy_eV_per_atom": -0.527, "structure_is_from": "the Materials Project"}, {"formula": "Si", "share_of_atoms": 0.167}], "energy_above_that_mixture_meV_per_atom": 89}, "notes_on_the_results": {"notes": ["No lower state came from starting with parallel spins."]}, "run_times": {"relaxation_and_ground_state": ["The learned potential PET-MAD, first guess at the structure, which DFT may not use (12 atoms): 13 s on 4 vCPUs (AMD EPYC).", "r²SCAN single point, 2 runs (12 atoms): 16 s (192 k-points, light settings) and 23 s (64 k-points, spin-polarised) on 4 vCPUs (Intel Xeon).", "r²SCAN single point, 3 runs (12 atoms): from 12 s to 25 s (both of those: 192 k-points, spin-polarised, light settings) on 16 vCPUs (Intel Xeon), summing to 57 s.", "r²SCAN relaxation (12 atoms, 256 k-points, 7 steps): 10 s on 16 vCPUs (AMD EPYC).", "r²SCAN single point with band energies (12 atoms, 300 k-points, bands at 320 k-points): 25 s on 16 vCPUs (Intel Xeon).", "Together these used 28 vCPU-minutes."]}}